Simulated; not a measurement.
{"formula": "Ba5P4", "space_group": "Pnma", "property": "band gap under pressure", "method": {"name": "r²SCAN+rVV10, from cells of slightly less and more volume with the shape and atoms relaxed, at 0 K", "program": "dft", "known_error": "In our tests of r²SCAN on nine mostly stiff crystals without moments, the gap's dE/d ln V was on average 1.0 eV from the measured one and its dE/dP 7 meV per GPa, though a soft crystal's error per GPa can be many times that."}, "notes": ["The remaining notes are on the crystal's structure and ground state.", "The gap in r²SCAN+rVV10 is typically 20 to 30% too narrow, by our tests."], "caution": "Some of these results are doubtful; see the notes after them.", "structure": {"cell": {"a": 8.346, "b": 16.501, "c": 8.432}, "sites": [["Ba", "4c", 0.2398, 0.25, 0.0075], ["Ba", "8d", 0.0618, 0.1012, 0.6721], ["Ba", "8d", 0.0991, 0.6041, 0.844], ["P", "4c", 0.1366, 0.25, 0.4154], ["P", "4c", 0.332, 0.25, 0.6071], ["P", "8d", 0.2416, 0.0521, 0.0139]], "relaxed_in": "r²SCAN+rVV10", "starting_structure": "a measured one from the Crystallography Open Database"}, "values": {"gap_slope_with_pressure_meV_per_GPa": 7.1, "gap_slope_with_log_volume_eV": -0.26, "least_direct_gap_slope_with_log_volume_eV": null, "hydrostatic_bulk_modulus_GPa": 36.9}, "ground_state": {"method": "r²SCAN+rVV10", "program": "dft", "energy_above_hull_meV_per_atom": 0, "band_gap_eV": 1.16, "magnetic_order": "none"}, "notes_on_the_results": {"notes": ["With 2% less and more volume (steps of 0.02 in ln V), and the shape and atoms relaxed, the pressure changes by +0.75 and −0.72 GPa, which is a bulk modulus of 36.9 GPa. Each 1% of volume changes a by 0.31%, b by 0.37% and c by 0.32%.", "The r²SCAN+rVV10 gap changes by +7 meV when squeezed and by −4 meV when stretched, so dE/d ln V is −0.26 eV and dE/dP is 7.1 meV per GPa.", "The least direct gap changes by −10 meV when squeezed and by −8 meV when stretched. Those make no single slope. The squeezed side alone gives a dE/d ln V of 0.51 eV and the stretched side −0.42, and neither counts as a result.", "A slope of under 1 eV in the volume is within the method's error, so even its sign is unsure."]}, "run_times": {"this_property": ["r²SCAN+rVV10 relaxation in a fixed cell, 6 runs (36 atoms, 48 k-points): from 24 s (1 step) to 1.7 min (7 steps) on 16 vCPUs (AMD EPYC), summing to 6.6 min.", "r²SCAN+rVV10 single point with band energies, 3 runs (36 atoms, 8 k-points, bands at 33 k-points): 26 to 29 s each on 16 vCPUs (AMD EPYC), summing to 83 s.", "Together these used 2.1 vCPU-hours."]}}